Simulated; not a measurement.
{"material": "amorphous SiO₂/largely crystalline HfO₂ with an oxide layer of 75% Ba and 25% Ta", "family": "dipole layers between amorphous silica and largely crystalline hafnia", "design": {"dopant": "Ta", "codopant": "Ba", "share": 75}, "added_cations_1e14_per_cm2": {"Ba": 5.44, "Ta": 1.81}, "method": "Learned potentials made this structure. NEP89 quenched the two films, and PET-MAD relaxed them, and then, with every mass set to 25 u, melted the middle of the stack at 5000 K, held it at 3200 K for 4.5 ps, cooled it to 1400 K in 9 ps and then to 100 K, and relaxed it. r²SCAN at 500 eV (PAW, Γ point, dipole correction) then relaxed it for up to 12 steps, towards 0.12 eV/Å. Atoms tagged 0 stayed where the potentials put them, and those tagged 2 moved as one body. The undoped stacks' and crystalline oxides' values were calculated beforehand in the DFT code, with the same PAW files. A threshold shift is the vacuum step of a blank, which is the same stack with a layer of HfO₂, less this stack's.", "check_against_measurements": "This method missed its check: for six elements, differences between mean shifts were 0.32 V off, where 0.25 was allowed and predicting no change gives 0.44. That supports a large change's direction, and not its size. The other quantities are unchecked. No measured shift was compared for Ba.", "limits": "There is no silicon channel, gate metal or fixed charge, and the layer was put at the interface by hand. The potentials have no explicit long-range electrostatics. PET-MAD's energies favour large dipoles more than r²SCAN's do, so it probably exaggerates differences between layers. The slab's free faces can set its gap. The melt's height is fixed by an assumed volume for each oxide, which the added thickness mostly repeats.", "note": "This is one small glass. Its step scatters from glass to glass by 0.6 to 1.2 V, depending on the layer, so only the mean of many is a prediction. A state's shares are as the DFT code divides it among the atoms, and another division would give other shares.", "zero_of_the_shifts": "The blank only adds HfO₂ to HfO₂, which should shift nothing, yet its vacuum step lies 0.26 ± 0.05 V from that of the stack with no layer, for an unknown cause. So the zero of these shifts is unsure by about that much, and those from the blank were mostly more negative than the measured ones.", "threshold_shift_of_all_cells_V": {"mean": -1.09, "standard_error": 0.079, "cells": 127, "mean_from_the_stack_with_no_layer": -0.825}, "r2SCAN": {"vacuum_step_hafnia_less_silica_eV": -0.317, "slab_gap_eV": 4.392, "highest_filled_state_shares": {"O": 0.95, "Si": 0.0, "Hf": 0.04, "Ba": 0.0, "Ta": 0.0}, "lowest_empty_state_shares": {"O": 0.64, "Si": 0.15, "Hf": 0.03, "Ba": 0.06, "Ta": 0.12}, "threshold_shift_V": -1.066, "largest_force_left_eV_per_angstrom": 0.089, "dopants": {"Ba": {"effective_coordination_number": 5.26, "oxygen_bond_angstrom": 2.715, "share_of_its_oxygens_on_Si": 0.54, "share_of_its_oxygens_on_Hf": 0.46}, "Ta": {"effective_coordination_number": 4.48, "oxygen_bond_angstrom": 1.914, "share_of_its_oxygens_on_Si": 0.4, "share_of_its_oxygens_on_Hf": 0.4}}, "Si_O_Si_bridges": 42, "oxygens_on_one_Si": 12, "O_O_bonds": 0}, "structure_from_the_learned_potentials": {"cell_angstrom": [10.5, 10.5, 30.0], "elements": "O O O O O O O O Si O Si O O O Si O Si O O Si O Si O O Si Si Si O O O Si O O O Si O Si O O O Si O O O O O O O O Si Si Si Si O Si O O O O Si O O Si O Si O Si O O O Si Si Hf O O Hf Hf O O O O Hf O O O O O Hf O Hf O O O O Hf O O Hf O Hf O Hf O O O O O O Hf O O O O Hf Hf Hf O Hf O O Hf O O O Hf O Hf O O O Hf Hf O O Hf O Hf O O O Hf O Hf O Ba Ba O Ba Ta O O O O O Ba O O O O O Ta Ba Ba", "tags": "0010101011011011001010000001111001010101011010001010001011110011101010112121222212122121111211212112121222112222121121221121221221221121111212111111111111111111111", "positions_angstrom": [[5.346, 7.885, 5.638], [6.791, 5.822, 6.039], [3.985, 4.266, 14.669], [0.037, 2.566, 6.854], [4.276, 9.56, 15.885], [3.437, 4.273, 8.273], [8.127, 2.487, 11.568], [1.665, 0.792, 5.886], [3.836, 8.45, 11.781], [5.941, 0.571, 10.207], [1.586, 2.216, 6.648], [7.554, 5.002, 10.291], [3.871, 9.957, 12.414], [2.336, 8.826, 7.384], [7.132, 10.244, 9.475], [1.816, 3.522, 10.087], [7.77, 0.373, 6.486], [4.191, 5.452, 6.014], [6.881, 4.554, 12.765], [1.474, 7.513, 7.861], [5.87, 3.302, 10.627], [8.383, 5.905, 6.308], [7.542, 0.557, 8.082], [5.347, 9.317, 7.834], [9.937, 8.491, 6.098], [5.214, 8.133, 8.949], [2.143, 9.734, 6.023], [1.428, 5.681, 11.42], [4.311, 9.243, 18.78], [4.159, 8.317, 10.129], [3.539, 0.957, 12.935], [5.153, 6.782, 8.033], [8.458, 3.424, 8.173], [4.839, 1.802, 12.365], [2.932, 2.97, 9.088], [4.853, 7.462, 12.511], [5.375, 6.476, 6.436], [3.265, 1.322, 14.465], [8.534, 5.994, 7.933], [2.274, 8.02, 11.874], [9.028, 3.075, 6.675], [8.338, 10.403, 10.54], [9.992, 4.726, 9.808], [8.937, 9.77, 6.187], [10.123, 7.653, 11.432], [9.098, 7.178, 5.561], [3.725, 9.862, 5.582], [1.899, 6.135, 7.081], [0.567, 1.71, 14.06], [8.52, 4.809, 9.043], [5.124, 0.396, 16.29], [2.922, 4.879, 6.842], [5.168, 9.394, 6.206], [10.449, 7.977, 7.552], [0.776, 1.815, 15.667], [0.84, 8.941, 5.319], [6.722, 8.621, 9.595], [2.284, 1.578, 12.096], [9.812, 2.24, 16.155], [0.771, 1.939, 12.493], [6.382, 10.398, 5.773], [2.355, 1.893, 8.034], [1.091, 7.274, 11.033], [3.905, 2.036, 9.892], [8.669, 0.906, 11.799], [8.192, 1.866, 5.978], [5.198, 1.849, 10.784], [2.261, 3.598, 6.05], [1.548, 7.317, 9.447], [8.988, 4.465, 5.823], [0.677, 4.374, 10.834], [7.205, 3.834, 11.399], [3.954, 2.37, 24.256], [1.152, 0.362, 16.345], [2.665, 4.123, 24.626], [2.653, 9.797, 17.177], [1.288, 4.122, 23.156], [0.166, 9.372, 22.86], [7.946, 5.865, 22.666], [7.94, 9.367, 22.665], [1.921, 2.917, 16.116], [3.95, 9.37, 24.257], [9.191, 1.867, 18.87], [5.419, 5.871, 22.858], [5.105, 7.62, 24.677], [4.021, 3.928, 20.264], [2.692, 9.37, 22.674], [5.695, 0.459, 19.169], [7.022, 5.806, 18.994], [8.229, 5.785, 20.632], [3.996, 1.107, 17.314], [7.91, 7.619, 24.618], [6.768, 0.618, 20.946], [1.559, 5.985, 18.944], [1.288, 7.623, 23.158], [6.452, 2.385, 19.05], [2.66, 0.62, 24.628], [3.037, 9.393, 20.583], [1.584, 7.74, 20.853], [3.956, 5.87, 24.254], [9.318, 0.559, 21.011], [6.539, 4.122, 23.151], [4.119, 7.662, 20.786], [10.351, 7.623, 24.681], [5.106, 4.121, 24.679], [2.662, 7.623, 24.629], [4.633, 3.823, 17.253], [1.655, 4.177, 21.084], [9.199, 9.37, 24.249], [2.696, 5.874, 22.673], [0.168, 2.372, 22.86], [5.415, 9.372, 22.861], [4.034, 0.784, 20.349], [9.201, 2.371, 24.25], [5.627, 7.615, 19.33], [0.182, 0.691, 19.536], [5.102, 0.622, 24.681], [2.68, 2.433, 20.571], [7.909, 0.623, 24.614], [10.349, 0.621, 24.678], [0.53, 7.738, 18.927], [6.859, 7.554, 21.03], [7.912, 4.124, 24.627], [6.716, 4.148, 20.992], [6.532, 0.622, 23.149], [7.943, 2.379, 22.666], [8.354, 9.247, 20.584], [0.171, 5.873, 22.865], [10.353, 4.12, 24.68], [1.559, 0.615, 21.113], [1.286, 0.622, 23.156], [9.2, 5.869, 24.252], [1.496, 2.174, 19.021], [9.422, 7.447, 20.435], [6.535, 7.622, 23.148], [4.371, 6.006, 18.935], [2.841, 5.861, 20.457], [5.51, 1.72, 15.38], [1.713, 9.68, 19.036], [2.694, 2.368, 22.674], [5.582, 4.247, 19.093], [5.416, 2.372, 22.86], [8.069, 2.35, 20.479], [9.207, 4.114, 20.344], [10.415, 4.057, 18.002], [4.195, 5.04, 12.259], [6.928, 9.277, 19.197], [3.843, 6.468, 16.382], [3.861, 2.841, 15.809], [8.155, 0.336, 13.19], [6.119, 7.37, 17.247], [1.784, 8.038, 17.108], [7.821, 4.948, 16.249], [9.494, 6.838, 17.806], [8.835, 10.132, 16.45], [8.227, 7.751, 15.344], [10.284, 0.99, 11.668], [9.703, 9.486, 18.895], [6.435, 0.162, 17.172], [0.329, 3.481, 12.15], [7.862, 6.678, 16.8], [7.737, 2.925, 14.622], [7.95, 8.028, 12.542]]}, "structure_after_r2SCAN": {"cell_angstrom": [10.5, 10.5, 30.0], "elements": "O O O O O O O O Si O Si O O O Si O Si O O Si O Si O O Si Si Si O O O Si O O O Si O Si O O O Si O O O O O O O O Si Si Si Si O Si O O O O Si O O Si O Si O Si O O O Si Si Hf O O Hf Hf O O O O Hf O O O O O Hf O Hf O O O O Hf O O Hf O Hf O Hf O O O O O O Hf O O O O Hf Hf Hf O Hf O O Hf O O O Hf O Hf O O O Hf Hf O O Hf O Hf O O O Hf O Hf O Ba Ba O Ba Ta O O O O O Ba O O O O O Ta Ba Ba", "tags": "0010101011011011001010000001111001010101011010001010001011110011101010112121222212122121111211212112121222112222121121221121221221221121111212111111111111111111111", "positions_angstrom": [[5.346, 7.885, 5.638], [6.791, 5.822, 6.039], [3.97, 4.114, 14.606], [0.037, 2.566, 6.854], [4.281, 9.399, 15.769], [3.437, 4.273, 8.273], [8.166, 2.436, 11.521], [1.665, 0.792, 5.886], [3.84, 8.371, 11.751], [5.912, 0.505, 10.169], [1.586, 2.216, 6.648], [7.558, 4.977, 10.297], [3.917, 9.866, 12.384], [2.336, 8.826, 7.384], [7.128, 10.21, 9.453], [1.816, 3.51, 10.078], [7.77, 0.373, 6.486], [4.191, 5.452, 6.014], [6.867, 4.449, 12.761], [1.474, 7.513, 7.861], [5.919, 3.232, 10.586], [8.383, 5.905, 6.308], [7.542, 0.557, 8.082], [5.347, 9.317, 7.834], [9.937, 8.491, 6.098], [5.214, 8.133, 8.949], [2.143, 9.734, 6.023], [1.401, 5.652, 11.422], [4.332, 9.055, 18.677], [4.139, 8.31, 10.098], [3.548, 0.86, 12.882], [5.153, 6.782, 8.033], [8.458, 3.424, 8.173], [4.838, 1.73, 12.324], [2.932, 2.97, 9.088], [4.866, 7.35, 12.42], [5.375, 6.476, 6.436], [3.241, 1.19, 14.402], [8.534, 5.994, 7.933], [2.276, 7.967, 11.869], [9.028, 3.075, 6.675], [8.34, 10.361, 10.497], [9.989, 4.702, 9.812], [8.937, 9.77, 6.187], [10.112, 7.631, 11.405], [9.098, 7.178, 5.561], [3.725, 9.862, 5.582], [1.899, 6.135, 7.081], [0.577, 1.561, 13.984], [8.52, 4.809, 9.043], [5.129, 0.227, 16.191], [2.922, 4.879, 6.842], [5.168, 9.394, 6.206], [10.449, 7.977, 7.552], [0.79, 1.626, 15.594], [0.84, 8.941, 5.319], [6.722, 8.587, 9.575], [2.3, 1.468, 12.018], [9.821, 2.021, 16.089], [0.796, 1.848, 12.434], [6.382, 10.398, 5.773], [2.355, 1.893, 8.034], [1.08, 7.242, 11.026], [3.924, 2.045, 9.866], [8.699, 0.855, 11.744], [8.192, 1.866, 5.978], [5.208, 1.802, 10.751], [2.261, 3.598, 6.05], [1.55, 7.293, 9.441], [8.988, 4.465, 5.823], [0.671, 4.338, 10.839], [7.23, 3.774, 11.385], [4.003, 2.187, 24.167], [1.175, 0.17, 16.247], [2.714, 3.94, 24.537], [2.677, 9.611, 17.095], [1.338, 3.939, 23.067], [0.215, 9.19, 22.77], [7.995, 5.683, 22.576], [7.99, 9.184, 22.576], [1.916, 2.746, 16.053], [4.0, 9.187, 24.167], [9.21, 1.67, 18.783], [5.468, 5.688, 22.769], [5.154, 7.438, 24.588], [4.06, 3.726, 20.166], [2.742, 9.188, 22.584], [5.722, 0.285, 19.068], [7.071, 5.634, 18.887], [8.263, 5.603, 20.542], [4.018, 0.925, 17.241], [7.96, 7.436, 24.528], [6.809, 0.423, 20.845], [1.602, 5.804, 18.846], [1.337, 7.44, 23.069], [6.487, 2.203, 18.95], [2.709, 0.438, 24.538], [3.068, 9.208, 20.495], [1.619, 7.556, 20.758], [4.005, 5.687, 24.165], [9.356, 0.388, 20.94], [6.589, 3.939, 23.062], [4.158, 7.49, 20.702], [10.4, 7.44, 24.592], [5.156, 3.938, 24.589], [2.712, 7.44, 24.54], [4.641, 3.65, 17.19], [1.698, 3.994, 20.986], [9.248, 9.187, 24.16], [2.745, 5.691, 22.583], [0.218, 2.19, 22.771], [5.464, 9.19, 22.772], [4.069, 0.594, 20.248], [9.25, 2.189, 24.16], [5.653, 7.442, 19.243], [0.214, 0.506, 19.462], [5.151, 0.439, 24.591], [2.719, 2.243, 20.486], [7.958, 0.44, 24.524], [10.398, 0.439, 24.588], [0.565, 7.554, 18.845], [6.899, 7.373, 20.936], [7.961, 3.941, 24.537], [6.75, 3.975, 20.892], [6.581, 0.44, 23.059], [7.992, 2.197, 22.576], [8.375, 9.071, 20.496], [0.221, 5.691, 22.776], [10.403, 3.937, 24.59], [1.602, 0.425, 21.022], [1.335, 0.439, 23.067], [9.25, 5.687, 24.162], [1.527, 1.986, 18.938], [9.453, 7.258, 20.339], [6.584, 7.439, 23.058], [4.41, 5.817, 18.873], [2.873, 5.663, 20.37], [5.493, 1.564, 15.287], [1.739, 9.495, 18.947], [2.743, 2.186, 22.585], [5.624, 4.068, 19.016], [5.466, 2.19, 22.771], [8.105, 2.165, 20.388], [9.237, 3.93, 20.257], [10.444, 3.87, 17.923], [4.195, 4.92, 12.224], [6.961, 9.098, 19.093], [3.827, 6.275, 16.339], [3.855, 2.684, 15.747], [8.18, 0.267, 13.125], [6.122, 7.172, 17.153], [1.81, 7.863, 17.01], [7.862, 4.749, 16.202], [9.521, 6.685, 17.706], [8.866, 9.932, 16.412], [8.219, 7.554, 15.26], [10.306, 0.938, 11.571], [9.736, 9.304, 18.827], [6.45, -0.01, 17.055], [0.368, 3.41, 12.141], [7.872, 6.484, 16.73], [7.745, 2.751, 14.602], [7.904, 7.987, 12.542]]}, "run_times": ["melt and quench of 2 cells with the learned potential PET-MAD, 64 runs (163 atoms): 2,052 to 5,131 s each on 4 vCPUs (AMD EPYC, Intel Xeon).", "r²SCAN relaxation, 128 runs (163 atoms): 124 to 1,197 s each on 16 vCPUs (AMD EPYC, Intel Xeon).", "HSE06 single point, 4 runs (163 atoms): 412 to 1,347 s each on 16 vCPUs (AMD EPYC, Intel Xeon)."]}